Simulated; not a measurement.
{"molecule": "CdCl2", "what": "The cross section and rate for the ionisation of cadmium dichloride by electrons, with its polarisability, in the gas", "formula": "CdCl2", "about": "Each species is calculated as one molecule in vacuum, in its lowest form found. Molecules are chosen to fill series, and some have never been made.", "series": ["The ions of MCl2, in the gas", "The ions of CdX2, in the gas"], "method": {"structure": "The lowest form found of the neutral, a singlet, from starts that the learned potential OrbMol-v2 proposed. It was relaxed in ωB97X-D3(BJ), in PySCF.", "cross_section": "The binary-encounter-Bethe (BEB) model of Kim and Rudd (Phys. Rev. A 50, 3954), a formula with no fitted constant, on the binding and kinetic energies of Hartree–Fock orbitals from PySCF 2.15.1. Those are in def2-TZVP. The level with the largest share (95%) of the orbital that ωB97X-D3(BJ)'s ion lacks is moved to ωB97M-V's vertical ionisation energy, as is any that lies above that, and the others keep Hartree–Fock's energies, which are often too deep. The rates depend strongly on those levels, so they're rougher than the peak. It's the total over all the ions that a collision gives, but leaves out excitation followed by autoionisation. Orbitals of like energies are listed together. Atoms beyond Ne have that basis uncontracted, and SBKJC core potentials, after Huo and Kim (Chem. Phys. Lett. 319, 576). Ionisation from those cores is left out.", "on_G₀W₀'s_levels": "The same sum, on ωB97X-D3(BJ)'s orbitals in that basis, with their binding energies from PySCF's G₀W₀ (density-fitted, by analytic continuation), and with no level moved. Each estimates a band of the photoelectron spectrum, without spin–orbit coupling, though beyond about 20 eV a real band often breaks up into satellites. Levels that DFT puts deeper than 40 eV only keep DFT's energies, and are marked so. A level's make-up is Löwdin's, in the free atoms' orbitals.", "dipole_and_polarisability": "ωB97M-V without its VV10 term, in PySCF, with all electrons in x2c-TZVPPall and diffuse functions. The polarisability is the electronic part alone, from the dipole in small static fields."}, "checks_against_measurements": ["On 13 measured peak cross sections of main-group molecules (etchants, CO2 and halides of Si, Ga, Ge and Sn), BEB on Hartree–Fock's levels is off by a mean of 1.54 Å² (20.6%), and it misses the limits that were set beforehand (20% in values, 50% in their differences, and 85% of those with the right sign). Its mean signed error is -9.8%, and its largest is 3.71 Å². Its differences between related molecules are 38% off, and 10 of the 11 that are clearly not zero have the right sign. On those 13, BEB on G₀W₀'s levels is off by 22.7%, and misses the limits too. On 7 more (alcohols, oxides of nitrogen and C2H2), which are too few to judge, the two are off by 12.5% and 20.6%, or 16.1% and 19.5% with a rough value for SiMe4.", "The rates, and the cross sections away from the peak, aren't checked.", "On 240 measured photoelectron bands up to 20 eV, of 50 small closed-shell molecules with no metal (matched in order), G₀W₀ is off by a mean of 0.24 eV (1.6%) and at most 1.0 eV, which passes the limit of 3% that was set beforehand. On 58 measured first bands of closed shells, many with heavy atoms, G₀W₀ is off by a mean of 0.15 eV (1.3%) and at most 0.5 eV, which passes the limit of 3% that was set beforehand. Radicals' aren't checked.", "On 16 measured polarisabilities (of hydrides, halides, three metallocenes and OsO4), ωB97M-V is off by a mean of 0.31 Å³ (3.6%), which passes the limit of 6% that was set beforehand, as do its trends. It had no case like this one, so this counts as unchecked."], "vertical_ionisation_energy_eV": {"ωB97M-V": 11.47, "PBE0-D3(BJ)": 10.98, "r²SCAN-D4": 10.74, "B2GP-PLYP-D3(BJ)": 11.25, "CCSD(T)": 11.45}, "Hartree–Fock_orbitals_[binding_eV,kinetic_eV,electrons]": [[12.1, 25.9, 4, "moved to the ionisation energy"], [12.5, 21.9, 4], [13.0, 24.3, 2], [13.5, 27.7, 2], [22.1, 95.3, 2], [22.4, 106.9, 8], [28.7, 15.0, 2], [29.2, 18.9, 2], [87.2, 82.2, 6], [131.5, 55.0, 2]], "BEB_cross_section_Å²": {"12 eV": 0.11, "15 eV": 1.49, "20 eV": 3.87, "30 eV": 6.98, "50 eV": 9.65, "70 eV": 10.2, "100 eV": 9.93, "200 eV": 7.99, "500 eV": 4.8, "1000 eV": 2.95}, "its_peak": {"eV": 74, "Å²": 10.2}, "BEB_rate_coefficient_for_Maxwellian_electrons_m³_per_s": {"kT = 2 eV": {"value": 1.8e-16, "with_the_methods'_highest_and_lowest_ionisation_energies": [1.8e-16, 2.4e-16]}, "kT = 3 eV": {"value": 1.8e-15, "with_the_methods'_highest_and_lowest_ionisation_energies": [1.8e-15, 2.2e-15]}, "kT = 5 eV": {"value": 1.3e-14, "with_the_methods'_highest_and_lowest_ionisation_energies": [1.3e-14, 1.5e-14]}, "kT = 10 eV": {"value": 7e-14, "with_the_methods'_highest_and_lowest_ionisation_energies": [7e-14, 7.6e-14]}}, "on_G₀W₀'s_levels": {"G₀W₀_levels_[binding_eV,kinetic_eV,electrons,make-up]": [[11.5, 27.2, 4, "98% Cl 3p"], [12.0, 22.1, 4, "98% Cl 3p"], [12.5, 24.7, 2, "97% Cl 3p"], [13.2, 29.4, 2, "63% Cl 3p, 26% Cd 5s"], [19.4, 92.0, 2, "82% Cd 4d"], [19.7, 105.2, 8, "99% Cd 4d"], [24.6, 15.2, 2, "99% Cl 3s"], [25.1, 18.6, 2, "83% Cl 3s"], [76.1, 82.6, 6, "100% Cd 4p", "DFT's"], [116.4, 55.8, 2, "100% Cd 4s", "DFT's"]], "BEB_cross_section_Å²": {"12 eV": 0.104, "15 eV": 1.71, "20 eV": 4.17, "30 eV": 7.73, "50 eV": 10.6, "70 eV": 11.1, "100 eV": 10.8, "200 eV": 8.68, "500 eV": 5.2, "1000 eV": 3.19}, "its_peak": {"eV": 72, "Å²": 11.1}, "BEB_rate_coefficient_for_Maxwellian_electrons_m³_per_s": {"kT = 2 eV": 2.1e-16, "kT = 3 eV": 2e-15, "kT = 5 eV": 1.4e-14, "kT = 10 eV": 7.7e-14}, "agreement": "Its first level, at 11.53 eV, is within 1% of ωB97M-V's vertical ionisation energy without its spin–orbit shift. Its peak is 9% above that on Hartree–Fock's levels, and its rate at kT = 3 eV is 12% above theirs."}, "in_ωB97M-V": {"dipole_moment_D": 0.0, "mean_polarisability_Å³": 8.57}, "atoms_in_ωB97X-D3(BJ)_Å": "Cd 0.000 0.000 0.000; Cl 2.115 -0.193 0.777; Cl -2.116 0.191 -0.776", "run_times": ["ωB97X-D3(BJ) relaxations of a neutral species, with its vibrations, and its single points in four functionals and with spin–orbit coupling, and its ions at that structure, its Hartree–Fock orbitals and its dipole in small fields, in PySCF (3 atoms): 292 s on 4 vCPUs (AMD EPYC).", "ωB97X-D3(BJ) single points of a neutral and its cation, with the neutral's Hartree–Fock orbitals and G0W0 levels, in PySCF (3 atoms): 32 s on 4 vCPUs (AMD EPYC)."]}